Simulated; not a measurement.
{"formula": "ZrCuGa", "space_group": "P6_3/mmc", "property": "Bader charges", "method": {"name": "r²SCAN, with Bader's analysis of the density", "program": "our DFT code", "known_error": "In our tests on over 100 crystals, our DFT code's and VASP's mean charges of an element differed by 0.01 e in the median, and by about 0.3 e at most, in perchlorates, where our DFT code's match a calculation with all the electrons."}, "notes": ["A Bader charge is not an oxidation state: in a salt it's usually smaller, and in an alloy it also counts how the atoms share the space.", "Our own script averages the atoms' charges, and gives any maximum of the density on a bond between two like atoms of a non-metal or metalloid to those atoms.", "Electrons between the atoms, as in an electride, count as an atom's unless the density has a maximum there.", "The remaining notes are on the crystal's structure and ground state.", "A real form can lie above another if it is made at high pressure or temperature. DFT can also misrank two forms, as r²SCAN puts rutile above anatase, and hcp Co above bcc."], "structure": {"cell": {"a": 4.195, "c": 6.484}, "sites": [["Zr", "2a", 0, 0, 0], ["Cu", "2c", "1/3", "2/3", 0.25], ["Ga", "2d", "1/3", "2/3", 0.75]], "relaxed_in": "r²SCAN", "starting_structure": "a calculated one from the Materials Project"}, "values": {"mean_charges_e": {"Zr": 1.49, "Cu": -0.78, "Ga": -0.71}, "mean_basin_volumes_Å3": {"Zr": 14.9, "Cu": 16.2, "Ga": 18.3}}, "ground_state": {"method": "r²SCAN", "program": "our DFT code", "energy_above_hull_meV_per_atom": 25, "magnetic_order": "none"}, "notes_on_the_results": {"notes": ["The remaining notes are on the crystal's structure and ground state.", "The crystal lies 25 meV per atom above another structure of this formula, one built by analogy with a form of ZrAuGa, in space group P-6m2."]}, "run_times": {"this_property": ["Our DFT code, r²SCAN single point with Bader charges (6 atoms, 1,152 k-points): 17 s on 4 vCPUs (Intel Xeon)."]}}